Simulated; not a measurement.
{"formula": "Cu6Ge", "space_group": "R-3m", "property": "surface energy and work function", "of": {"face": "(0 0 0 1)", "termination": "half a plane of Ge, with Cu at 0.84 Å beneath it as cut"}, "method": {"name": "r²SCAN on a slab", "program": "dft", "known_error": "In our r²SCAN tests, work functions were 0.2 eV too low on average and up to 0.7 (37 faces of 16 crystals), and five elements' mean surface energies within 21% of measurement; compounds' are untested."}, "notes": ["The surface stress is rough: in our test on one face of a metal, it went from 0.8 to 1.9 N/m with the mesh and the thickness.", "The cut leaves half of one plane on each side, and a face that ends in a whole plane can have very different values.", "The cut breaks 48.7 Cu–Ge (2.50 to 2.91 Å) and 34.8 Cu–Cu (2.55 to 2.89 Å) bonds per nm², for the two new faces together.", "The slab is bare and stoichiometric. A learned potential (PET-OMat) chose its cut and starting positions, from which r²SCAN relaxed it, with its middle held. A reconstruction may have been missed, and no other thickness was tried."], "values": {"surface_energy_J_per_m2": 1.39, "work_function_eV": 4.77, "tensile_surface_stress_averaged_over_directions_N_per_m": 2.4, "outer_atoms_move_out_from_slab_middle_A": {"Ge": -0.25}}, "structure": {"cell": {"a": 4.075, "c": 17.517}, "sites": [["Cu", "6c", 0, 0, 0.1434], ["Cu", "6c", 0, 0, 0.2855], ["Cu", "6c", 0, 0, 0.4311], ["Ge", "3a", 0, 0, 0]], "relaxed_in": "r²SCAN", "starting_structure": "a calculated one from the Alexandria database", "slab": {"atoms": 42, "thickness_A": 17.5, "surface_cell": {"a": 4.08, "b": 7.06, "gamma": 90.0}}}, "ground_state": {"method": "r²SCAN", "program": "dft", "energy_above_hull_meV_per_atom": 35, "magnetic_order": "none"}, "notes_on_the_results": {"notes": ["Another cut of this face gives 1.43 J/m², as the mean of its two sides."]}, "run_times": {"this_property": ["The learned potential PET-OMat, first guess at the structure, which DFT may not use (7 atoms): 10 s on 4 vCPUs (AMD EPYC).", "The learned potential PET-OMat, screening and relaxations of candidate slabs, 3 runs (at most 112 atoms): from 57 s (1 face) to 4.2 min (16 faces) on 16 vCPUs (Intel Xeon), summing to 6.3 min.", "r²SCAN relaxation in a fixed cell (42 atoms, 36 k-points, cell with vacuum, 4 steps): 73 s on 16 vCPUs (Intel Xeon 6975P-C).", "r²SCAN relaxation in a fixed cell (21 atoms, 81 k-points, cell with vacuum, 4 steps): 1.9 min on 4 vCPUs (Intel Xeon Platinum 8375C).", "r²SCAN relaxation in a fixed cell (42 atoms, 54 k-points, cell with vacuum, 5 steps): 5 s on one H100 GPU.", "r²SCAN single point, 7 runs: from 37 s (7 atoms, 2,304 k-points) to 9.4 min (42 atoms, 72 k-points, cell with vacuum) on 4 vCPUs (Intel Xeon), summing to 23 min.", "r²SCAN relaxation in a fixed cell (28 atoms, 81 k-points, cell with vacuum, 5 steps): 58 s on 16 vCPUs (AMD EPYC).", "r²SCAN single point (28 atoms, 196 k-points, cell with vacuum): 49 s on 16 vCPUs (AMD EPYC).", "Together these used 4.2 vCPU-hours and 5 s of an H100.", "These runs were for 4 cuts of its faces together."]}}